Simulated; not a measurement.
{"formula": "Sr2Ru5B4", "space_group": "Fmmm", "property": "magnetic ground state among collinear orders", "method": {"name": "r²SCAN", "program": "dft", "known_error": "On metals with no moment on V to Ni or in an f shell in our tests, it told rightly whether a magnet has a net moment or is an antiferromagnet in 4 of 7, gave moments to 7 of 18 that have no magnetic order, and made weak magnets' moments several times too large. Its competing phases and elements may have used any of our builds. Put on one zero, their energies agreed within 0.13 meV per atom in nine of ten, but about one magnetic run in fifty ended in another state."}, "notes": ["The moments are spins alone, and a site's is that within a sphere whose radius is about 0.4 of its atom's shortest bond.", "A label such as Ru2 counts that element's sites, in the structure's order.", "r²SCAN can give a metal moments that are too large, or that the real one lacks, and can choose the wrong order."], "caution": "Some of these results are doubtful; see the notes after them.", "values": {"magnetic_order": "antiferromagnetic", "kind_of_order_is_decided_in_this_method": true, "net_moment_μB_per_formula_unit": 0.0, "site_moments_μB": {"Ru2": [0.64, -0.64], "Ru3": [0.11, -0.11]}, "list_of_orders": [{"order": "the ground state's order (spins opposed in none of the Ru2–Ru2 pairs at 2.79 Å, all at 5.06 Å and none at 5.65 Å)", "energy_meV_per_magnetic_atom": -3.4}, {"order": "parallel spins", "energy_meV_per_magnetic_atom": 0}, {"order": "spins opposed in none of the Ru2–Ru2 pairs at 2.79 Å, all at 5.06 Å and all at 5.65 Å", "energy_meV_per_magnetic_atom": 4.9}, {"order": "spins opposed in none of the Ru2–Ru2 pairs at 2.79 Å, none at 5.06 Å and all at 5.65 Å", "energy_meV_per_magnetic_atom": 5.6}, {"order": "spins opposed in all of the Ru2–Ru2 pairs at 2.79 Å, none at 5.06 Å and none at 5.65 Å (0.4 μB on Ru)", "energy_meV_per_magnetic_atom": 5.9}]}, "structure": {"cell": {"a": 5.543, "b": 10.185, "c": 11.284}, "sites": [["Sr", "8i", 0, 0, 0.3543], ["Ru", "4a", 0, 0, 0], ["Ru", "8e", 0.25, 0.25, 0], ["Ru", "8f", 0.25, 0.25, 0.25], ["B", "16m", 0, 0.1662, 0.1306]], "relaxed_in": "r²SCAN", "starting_structure": "a calculated one from the Alexandria database"}, "ground_state": {"method": "r²SCAN", "program": "dft", "energy_above_hull_meV_per_atom": 94}, "notes_on_the_results": {"notes": ["By their coarse meshes of k-points, the list's energies can be several meV off.", "Spins are parallel out to 2.77 Å, and opposed in all of the Ru2–Ru2 pairs at 5.09 Å and in none at 5.54 Å. The spins form alternating (010) layers, 5.1 Å apart.", "This is the lowest state found from ten collinear starts. The list's distances and energies, per magnetic atom, are from rougher runs with fewer k-points, on the structure relaxed from parallel spins. With the two compared states relaxed and with the full k-points, this state lies 5.7 meV per magnetic atom below parallel spins. The list leaves out further states, from +8.7 up. The atoms that count as magnetic here are 2/5 of the Ru.", "The ground state leaves out spin–orbit coupling, which is strong on Ru, and can change or remove the moments, and with them the order and any gap."]}}